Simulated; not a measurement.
{"formula": "KAg5F6", "space_group": "C2/m", "property": "relaxed structure and formation energy", "method": {"name": "r²SCAN", "program": "dft", "known_error": "On oxides and halides in our tests, it missed measured formation enthalpies by 0.07 eV per atom and volumes by 1% on average. Its competing phases and elements may have used any of our builds. Put on one zero, their energies agreed within 0.13 meV per atom in nine of ten, but about one magnetic run in fifty ended in another state."}, "notes": ["A learned potential took the relaxation's first steps, and DFT finished it. No distortion of lower symmetry was looked for, except any that an order of spins or orbitals brings, so the crystal may be unstable against one.", "The hull is built from a list of measured and predicted phases of these elements, in the same method. Most of those were relaxed by a learned potential and then loosely by DFT, which in a few left the potential's cell as it was.", "In our tests the cohesive energies of 22 transition metals missed by 0.4 eV per atom on average, and a compound carries its elements' errors in proportion.", "A label such as Ag1 counts that element's sites, in the structure's order.", "The formation energy is relative to bcc K, fcc Ag and F₂ molecules.", "Our list of phases has no other structure of this formula, so none was compared.", "r²SCAN puts Cu's and Ag's filled d levels too high, so such a compound's gap is typically 1 to 2 eV too narrow, and can close."], "values": {"formation_energy_eV_per_atom": -1.432, "energy_above_hull_meV_per_atom": 32, "cohesive_energy_eV_per_atom": 3.14, "band_gap_eV": 0.71, "gap_is_direct": true, "least_direct_gap_eV": 0.71, "density_g_per_cm3": 6.29, "volume_Å3_per_atom": 15.24, "magnetic_order": "none", "dimensions_of_bonding": 3, "is_polar": false, "nearest_neighbours_Å": {"Ag–F": 2.26, "K–F": 2.55}, "neighbours": {"K": "6 F (4 at 2.55 and 2 at 2.60 Å) [KF₆ octahedron]", "Ag1": "6 F (2 at 2.26 and 4 at 2.66 Å, the nearest two 180° apart) and 2 Ag at 3.13 Å [AgF₆ octahedron, uneven bonds, angles 84 to 96°]", "Ag2": "6 F (2 at 2.36, 2 at 2.51 and 2 at 2.59 Å) and 1 Ag at 2.95 Å [AgF₆ octahedron, angles 78 to 111°]", "Ag3": "6 F (2 at 2.40, 2 at 2.50 and 2 at 2.51 Å) and 1 Ag at 3.13 Å [AgF₆ octahedron, angles 82 to 111°]", "F1": "5 Ag (1 at 2.26, 2 at 2.50 and 2 at 2.59 Å) and 1 K at 2.60 Å", "F2": "5 Ag at 2.36 to 2.66 Å and 1 K at 2.55 Å"}, "shortest_distances_of_other_pairs_Å": {"K–Ag": 3.49}, "lowest_mixture_of_other_formulas": [{"formula": "AgF", "space_group": "P6_3/mmc", "share_of_atoms": 0.417, "formation_energy_eV_per_atom": -1.159, "structure_is_from": "our own calculations"}, {"formula": "KAg4F4", "space_group": "I4/m", "share_of_atoms": 0.375, "formation_energy_eV_per_atom": -1.479, "structure_is_from": "our own calculations"}, {"formula": "KAgF3", "space_group": "Pnma", "share_of_atoms": 0.208, "formation_energy_eV_per_atom": -2.045, "structure_is_from": "the Materials Project"}], "energy_above_that_mixture_meV_per_atom": 32}, "structure": {"cell": {"a": 6.324, "b": 9.93, "c": 5.996, "beta": 103.74}, "sites": [["K", "2a", 0, 0, 0], ["Ag", "2d", 0, 0.5, 0.5], ["Ag", "4g", 0, 0.3514, 0], ["Ag", "4h", 0, 0.1848, 0.5], ["F", "4i", 0.2383, 0, 0.7005], ["F", "8j", 0.2514, 0.321, 0.7692]], "relaxed_in": "r²SCAN", "before_relaxation": {"source": "a calculated one from the Alexandria database", "space_group": "C2/m", "cell": {"a": 6.336, "b": 10.426, "c": 6.151, "beta": 104.68}, "sites": [["K", "2a", 0, 0, 0], ["Ag", "2d", 0, 0.5, 0.5], ["Ag", "4g", 0, 0.3483, 0], ["Ag", "4h", 0, 0.1819, 0.5], ["F", "4i", 0.2387, 0, 0.7042], ["F", "8j", 0.2466, 0.3233, 0.7677]]}}, "notes_on_the_results": {"notes": ["Through their 6 F, Ag1 and Ag3 each share edges with 10 Ag, and corners with 4 Ag (Ag–F–Ag 165 to 176°). Through its 6 F, Ag2 shares edges with 9 Ag, and corners with 6 Ag (Ag–F–Ag 165 to 176°). That count leaves out K.", "The AgF in the mixture lies 20 meV per atom below a measured form, which is in space group Fm-3m (COD 9008598).", "The relaxed crystal is itself among the listed phases, one from Alexandria.", "No lower state came from starting with parallel or opposed spins.", "The band gap is direct, at Γ. The valence bands are as high at a point near k = (0.76, 0, −0.28), to within 0.01 eV. Here k is in the reciprocal axes of the conventional cell."]}, "run_times": {"relaxation_and_ground_state": ["The learned potential PET-MAD, first guess at the structure, which DFT may not use (12 atoms): 13 s on 4 vCPUs (Intel Xeon).", "r²SCAN single point, 6 runs (12 atoms): from 12 s (84 k-points, light settings) to 35 s (240 k-points) on 4 vCPUs (Intel Xeon), summing to 2.4 min.", "r²SCAN relaxation (12 atoms, 5×5×5 k-mesh, 6 steps): 11 s on 16 vCPUs (Intel Xeon).", "r²SCAN single point with band energies (12 atoms, 128 k-points, bands at 209 k-points): 18 s on 16 vCPUs (Intel Xeon).", "r²SCAN single point with band energies (12 atoms, 128 k-points, bands at 24 k-points): 13 s on 4 vCPUs (Intel Xeon).", "Together these used 19 vCPU-minutes."]}}